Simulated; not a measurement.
{"formula": "Cu2CoO3", "space_group": "Pmmn", "property": "orbital make-up of the electronic states", "method": {"name": "r²SCAN+U (U = 2.3 eV on Co), with Löwdin's projections of the states", "program": "our DFT code", "known_error": "In our tests on eleven compounds of Cr to Ni, VASP's U, which acts on other orbitals than our DFT code's, gave the d states 1 to 9 points more of the valence edge, in one made the lowest empty state another band's, and moved the d states' centre up by up to 0.4 eV and the anion's p down by up to 0.6 in the five where those were compared, while another choice of orbitals often changes a share by 10 to 60% of itself."}, "notes": ["Our DFT code projects the states on free atoms' orbitals, made orthogonal by Löwdin's method, and our own script averages over energy, so counts and shares are approximate.", "A shell's centre is the mean energy of the middle 80% of its filled states, over all its element's atoms, and its marks are the means around their 10% and 90% points. Its count includes its share of the bonds, so a formally empty shell has one too.", "What a shell has below the lowest energy that is counted, as in the 2s bands of N, O and F, is left out, so its count can be short.", "Energies are from the valence-band top, and states are counted down to −12 eV. A shell may have gaps between its marks, so its centre is a mean and needn't be a level. Weight in a distant band can pull a mark far out, and the centre too.", "The U lowers the filled states of the shell that it acts on and raises the empty ones, so these figures depend on its size.", "The shares of the highest filled and the lowest empty state are means over any states that are degenerate with them. Those within 0.3 eV can differ, since a flatter band nearby can outweigh that state.", "The rest of the states lies in shells that aren't named, such as most elements' outer s, or in no orbital, as between the atoms. Most metals' empty p shells aren't projected on, so their neighbours' counts and shares take in part of that weight.", "The remaining notes are on the crystal's structure and ground state.", "r²SCAN binds monovalent Cu in oxides too weakly against divalent Cu and the metal, by about 0.1 eV for each Cu atom in our test against measurement. So it makes Cu₂O unstable against CuO and Cu, though the real one is stable.", "A non-collinear magnetic order, of which none was calculated, may be lower.", "r²SCAN+U can choose the wrong magnetic order, or give one to a crystal that really has none."], "caution": "The crystal's structure or ground state is in some doubt; see the notes after the results.", "values": {"filled_shells": {"Cu 3d": {"electrons_per_atom": 9.3, "centre_eV": -2.43, "lower_mark_eV": -5.2, "upper_mark_eV": -1.1}, "Co 3d": {"electrons_per_atom": 7.2, "centre_eV": -3.2, "lower_mark_eV": -6.0, "upper_mark_eV": -1.0}, "O 2p": {"electrons_per_atom": 5.2, "centre_eV": -4.11, "lower_mark_eV": -6.5, "upper_mark_eV": -1.0}}, "shares_within_0.3_eV_of_the_valence_band_top_percent": {"O 2p": 51, "Cu 3d": 37, "Co 3d": 8, "the rest": 4}, "shares_within_0.3_eV_of_the_conduction_band_bottom_percent": {"Cu 3d": 57, "O 2p": 34, "Co 3d": 3, "the rest": 6}, "shares_of_the_highest_filled_state_percent": {"O 2p": 56, "Cu 3d": 32, "Co 3d": 10, "the rest": 2}, "shares_of_the_lowest_empty_state_percent": {"Cu 3d": 62, "O 2p": 29, "Co 3d": 2, "the rest": 7}}, "structure": {"origin_choice": 2, "cell": {"a": 3.939, "b": 9.548, "c": 3.236}, "sites": [["Cu", "4e", 0.25, 0.5845, 0.1773], ["Co", "2a", 0.25, 0.25, 0.3353], ["O", "2b", 0.25, 0.75, 0.5088], ["O", "4e", 0.25, 0.0922, 0.8829]], "relaxed_in": "r²SCAN+U (U = 2.3 eV on Co)", "starting_structure": "a measured one from the Crystallography Open Database"}, "ground_state": {"method": "r²SCAN+U", "program": "our DFT code", "energy_above_hull_meV_per_atom": 43, "magnetic_order": "antiferromagnetic"}, "notes_on_the_results": {"notes": ["The remaining notes are on the crystal's structure and ground state.", "The electrons with a U may settle in several states, and this is the lowest that a search found in this cell.", "The crystal has moments on Cu, which has no U, and in our tests on such compounds the gap in r²SCAN+U was typically a third of HSE06's."]}, "run_times": {"this_property": ["Our DFT code, r²SCAN+U single point with density of states (24 atoms, 5×5×5 k-mesh, 12×12×12 k-mesh for the density of states, spin-polarised): 1.7 min on 16 vCPUs (AMD EPYC)."]}}